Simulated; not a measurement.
{"formula": "Na2Si3O7", "space_group": "P2_1/c", "property": "band gap under pressure", "method": {"name": "r²SCAN, from cells of slightly less and more volume with the shape and atoms relaxed, at 0 K", "program": "dft", "known_error": "In our tests of r²SCAN on nine mostly stiff crystals without moments, the gap's dE/d ln V was on average 1.0 eV from the measured one and its dE/dP 7 meV per GPa, though a soft crystal's error per GPa can be many times that."}, "notes": ["The remaining notes are on the crystal's structure and ground state.", "The gap in r²SCAN is typically 20 to 30% too narrow, by our tests."], "caution": "The crystal's structure or ground state is in some doubt; see the notes after the results.", "structure": {"cell": {"a": 7.212, "b": 10.582, "c": 9.805, "beta": 120.39}, "sites": [["Na", "4e", 0.2141, 0.198, 0.1194], ["Na", "4e", 0.2497, 0.5632, 0.0726], ["Si", "4e", 0.1638, 0.0675, 0.8145], ["Si", "4e", 0.2793, 0.6047, 0.727], ["Si", "4e", 0.3797, 0.6847, 0.476], ["O", "4e", 0.015, 0.5995, 0.6341], ["O", "4e", 0.1, 0.1057, 0.6415], ["O", "4e", 0.2163, 0.585, 0.3454], ["O", "4e", 0.3274, 0.7053, 0.6177], ["O", "4e", 0.3526, 0.6795, 0.8938], ["O", "4e", 0.3729, 0.1437, 0.953], ["O", "4e", 0.3926, 0.026, 0.2535]], "relaxed_in": "r²SCAN", "starting_structure": "a calculated one from the Materials Project"}, "values": {"gap_slope_with_pressure_meV_per_GPa": 48.2, "gap_slope_with_log_volume_eV": -2.7, "least_direct_gap_slope_with_log_volume_eV": -2.16, "hydrostatic_bulk_modulus_GPa": 56.0}, "ground_state": {"method": "r²SCAN", "program": "dft", "energy_above_hull_meV_per_atom": 18, "band_gap_eV": 5.04, "magnetic_order": "none"}, "notes_on_the_results": {"notes": ["With 2% less and more volume (steps of 0.02 in ln V), and the shape and atoms relaxed, the pressure changes by +1.17 and −1.07 GPa, which is a bulk modulus of 56.0 GPa. Each 1% of volume changes a by 0.23%, b by 0.41% and c by 0.30%, and the angles too.", "The r²SCAN gap changes by +51 meV when squeezed and by −57 meV when stretched, so dE/d ln V is −2.70 eV and dE/dP is 48.2 meV per GPa.", "The least direct gap changes by +40 meV when squeezed and by −46 meV when stretched, so its dE/d ln V is −2.16 eV and its dE/dP is 38.6 meV per GPa.", "The remaining notes are on the crystal's structure and ground state.", "Learned potentials relaxed some other structures of this formula and put them higher, and DFT didn't calculate them, so one may still be lower."]}, "run_times": {"this_property": ["r²SCAN relaxation in a fixed cell, 7 runs (48 atoms, 60 k-points): from 23 s (2 steps) to 70 s (6 steps) on 16 vCPUs, summing to 4.7 min.", "r²SCAN single point with band energies, 3 runs (48 atoms, 20 k-points, bands at 57 k-points): 21 to 29 s each on 16 vCPUs, summing to 74 s.", "Together these used 95 vCPU-minutes."]}}